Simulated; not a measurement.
{"formula": "NaTiO(AsO4)", "space_group": "P2_1/c", "property": "band gap", "method": {"name": "HSE06, without phonons or spin–orbit coupling, but for the values that name the coupling", "program": "dft"}, "notes": ["HSE06's band edges were sought on its k-mesh, at points where the ground state's bands lie at or near their edges, and where its own levels pointed to a narrower gap. So a place that symmetry doesn't fix is usually taken from those bands, and is only rough.", "Coordinates of k are in the reciprocal axes of the conventional cell."], "values": {"band_gap_eV": 4.82, "gap_type": "indirect", "valence_top_at": "near k = (0, 0.26, 0)", "conduction_bottom_at": "Γ", "least_direct_gap_eV": 4.87, "least_direct_gap_at": "Γ", "band_gap_with_spin_orbit_eV": 4.82}, "structure": {"cell": {"a": 6.716, "b": 8.779, "c": 7.192, "beta": 114.54}, "sites": [["Na", "4e", 0.2474, 0.075, 0.2367], ["Ti", "4e", 0.2523, 0.7434, 0.9829], ["As", "4e", 0.2495, 0.0678, 0.7486], ["O", "4e", 0.0563, 0.1827, 0.5813], ["O", "4e", 0.1507, 0.5408, 0.3858], ["O", "4e", 0.2502, 0.6856, 0.7511], ["O", "4e", 0.3562, 0.5381, 0.1162], ["O", "4e", 0.4355, 0.1878, 0.913]], "relaxed_in": "r²SCAN", "starting_structure": "a calculated one from the Materials Project"}, "ground_state": {"method": "r²SCAN", "program": "dft", "energy_above_hull_meV_per_atom": 0, "band_gap_eV": 3.56, "magnetic_order": "none"}, "notes_on_the_results": {"notes": ["At their nearest, the two edges' k-points lie 0.18 Å⁻¹ apart.", "Spin–orbit coupling doesn't change the gap in r²SCAN on this structure, and so is taken not to change HSE06's."], "on_the_method": {"known_error": "In our tests on 35 oxides of early transition metals to which it gave over 4 eV, HSE06's gap was always wider than the measured one, mostly an edge of absorption, by 1.0 eV on average."}}, "run_times": {"this_property": ["HSE06 single point with band energies (32 atoms, 20 k-points, bands at 8 k-points): 64 s on 16 vCPUs (AMD EPYC).", "r²SCAN+SOC single point with band energies (32 atoms, 24 k-points, with a search for the band edges over many further k-points): 29 s on 16 vCPUs (AMD EPYC).", "Together these used 25 vCPU-minutes.", "Of these, the runs added for a study of the band edges with spin–orbit coupling (methods run: r²SCAN+SOC) used 7.7 vCPU-minutes.", "A calculation may also rest on runs that weren't added for it."]}}